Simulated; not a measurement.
{"formula": "Tl2CaSnO6", "space_group": "R3", "property": "band gap", "method": {"name": "HSE06, without phonons or spin–orbit coupling, but for the values that name the coupling", "program": "dft", "known_error": "In our tests on 31 oxides and halides of Zn, Cd, Ga, In, Ge, Sn or Sb, HSE06's gap was nearly always narrower than the measured one, by 0.55 eV on average."}, "notes": ["The change that spin–orbit coupling makes to the gap is from HSE06 made self-consistent with it.", "Coordinates of k are in the reciprocal axes of the conventional cell."], "structure": {"cell": {"a": 5.665, "c": 14.91}, "sites": [["Tl", "3a", 0, 0, 0], ["Tl", "3a", 0, 0, 0.4964], ["Ca", "3a", 0, 0, 0.2195], ["Sn", "3a", 0, 0, 0.7118], ["O", "9b", 0.0358, 0.3355, 0.7791], ["O", "9b", 0.0542, 0.6687, 0.2866]], "relaxed_in": "r²SCAN", "starting_structure": "a calculated one from the Alexandria database"}, "values": {"band_gap_eV": 1.81, "gap_type": "direct", "valence_top_at": "Γ", "conduction_bottom_at": "Γ", "least_direct_gap_eV": 1.81, "band_gap_with_spin_orbit_eV": 1.79, "least_direct_gap_with_spin_orbit_eV": 1.79}, "ground_state": {"method": "r²SCAN", "program": "dft", "energy_above_hull_meV_per_atom": 26, "band_gap_eV": 1.04, "band_gap_with_spin_orbit_eV": 1.01, "magnetic_order": "none"}, "notes_on_the_results": {"notes": ["The valence bands are as high at a point near k = (0.02, 0, 0.32), to within 0.01 eV."]}, "run_times": {"this_property": ["HSE06 single point with band energies, 2 runs (10 atoms): 7 s (3×3×3 k-mesh, bands at 1 k-point) and 44 s (5×5×5 k-mesh, bands at 4 k-points) on 16 vCPUs (Intel Xeon).", "HSE06+SOC single point with band energies (10 atoms, 3×3×3 k-mesh, bands at 1 k-point): 67 s on 16 vCPUs (Intel Xeon).", "Together these used 31 vCPU-minutes."]}}